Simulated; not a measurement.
{"series": "The (110) twin boundary in monoclinic crystals", "what_changes": "the crystal", "about": "These values are gathered from the members' own records, and the series may have further members that aren't given here. A pair of members is compared in the methods that have both. The methods disagree on it if two put it in opposite orders, each by more than any stated margin, and it's otherwise too close to tell if one is within that margin. Signs are counted likewise. A percentage is null where the mean size is within the margin. Agreement between methods doesn't show that they're right.", "quantities": [{"quantity": "the boundary's energy, in J/m²", "methods_and_checks": ["DFT at 0 K in the DFT code, on the lowest form that a search with potentials found, but for any that was set aside. r²SCAN relaxed it, and HSE06 and PBEsol are single points, scaled to their own bulk volumes. The boundary has the crystal's own composition. The parted faces keep the boundary's repeat, or a small multiple of it, with no larger reconstruction, and may keep part of the boundary. A larger repeat or a further search may find a weaker cut. Too few measurements could be compared to pass or fail our energies of oxides' boundaries. The mean error of r²SCAN was 0.83 J/m² for 2 loosely measured polycrystals, MgO and Al₂O₃ (45% of their size). Two or three ordered boundaries stood for each."], "members": [{"member": "HfO2", "note": "A lower candidate was set aside, since its grains had distorted to their middles or its relaxation hadn't ended.", "r²SCAN": 0.547, "HSE06": 0.519, "PBEsol": 0.55}, {"member": "ZrO2", "note": "Few or none of the search's random starts led straight to this form, so a lower one may well exist. A lower candidate was set aside, since its grains had distorted to their middles or its relaxation hadn't ended. With all its atoms free, the cleaved cell's thin grains or its second boundary changed, and r²SCAN's work of separation was 2.50 J/m². So the half of it around that boundary was held, which can leave the work a few per cent high.", "r²SCAN": 0.455, "HSE06": 0.452, "PBEsol": 0.466}], "agreement": {"margin": 0.02, "all methods": {"on_each_member's_sign": {"agree": 2, "disagree": 0}, "on_each_pair's_order": {"agree": 1, "disagree": 0}}, "HSE06 against r²SCAN": {"on_each_member's_sign": {"agree": 2, "disagree": 0}, "on_each_pair's_order": {"agree": 1, "disagree": 0}, "mean_difference": -0.0155, "mean_absolute_difference_as_percent_of_the_mean_size": 3.1, "mean_absolute_difference_in_changes_between_members_as_percent_of_their_mean_size": 27.2}, "PBEsol against r²SCAN": {"on_each_member's_sign": {"agree": 2, "disagree": 0}, "on_each_pair's_order": {"agree": 1, "disagree": 0}, "mean_difference": 0.007, "mean_absolute_difference_as_percent_of_the_mean_size": 1.4, "mean_absolute_difference_in_changes_between_members_as_percent_of_their_mean_size": 8.7}}}, {"quantity": "the work of separation, in J/m²", "methods_and_checks": ["DFT at 0 K in the DFT code, on the lowest form that a search with potentials found, but for any that was set aside. r²SCAN relaxed it, and HSE06 and PBEsol are single points, scaled to their own bulk volumes. The boundary has the crystal's own composition. The parted faces keep the boundary's repeat, or a small multiple of it, with no larger reconstruction, and may keep part of the boundary. A larger repeat or a further search may find a weaker cut. Too few measurements could be compared to pass or fail our energies of oxides' boundaries. The mean error of r²SCAN was 0.83 J/m² for 2 loosely measured polycrystals, MgO and Al₂O₃ (45% of their size). Two or three ordered boundaries stood for each."], "members": [{"member": "HfO2", "note": "A lower candidate was set aside, since its grains had distorted to their middles or its relaxation hadn't ended.", "r²SCAN": 2.78, "HSE06": 2.55, "PBEsol": 2.56}, {"member": "ZrO2", "note": "Few or none of the search's random starts led straight to this form, so a lower one may well exist. A lower candidate was set aside, since its grains had distorted to their middles or its relaxation hadn't ended. With all its atoms free, the cleaved cell's thin grains or its second boundary changed, and r²SCAN's work of separation was 2.50 J/m². So the half of it around that boundary was held, which can leave the work a few per cent high.", "r²SCAN": 2.6, "HSE06": 2.38, "PBEsol": 2.41}], "agreement": {"margin": 0.04, "all methods": {"on_each_member's_sign": {"agree": 2, "disagree": 0}, "on_each_pair's_order": {"agree": 1, "disagree": 0}}, "HSE06 against r²SCAN": {"on_each_member's_sign": {"agree": 2, "disagree": 0}, "on_each_pair's_order": {"agree": 1, "disagree": 0}, "mean_difference": -0.225, "mean_absolute_difference_as_percent_of_the_mean_size": 8.4, "mean_absolute_difference_in_changes_between_members_as_percent_of_their_mean_size": 5.6}, "PBEsol against r²SCAN": {"on_each_member's_sign": {"agree": 2, "disagree": 0}, "on_each_pair's_order": {"agree": 1, "disagree": 0}, "mean_difference": -0.205, "mean_absolute_difference_as_percent_of_the_mean_size": 7.6, "mean_absolute_difference_in_changes_between_members_as_percent_of_their_mean_size": 16.7}}}, {"quantity": "the excess volume, in Å³/Å²", "methods_and_checks": ["DFT at 0 K in the DFT code, on the lowest form that a search with potentials found, but for any that was set aside. r²SCAN relaxed it, and HSE06 and PBEsol are single points, scaled to their own bulk volumes. The boundary has the crystal's own composition. The parted faces keep the boundary's repeat, or a small multiple of it, with no larger reconstruction, and may keep part of the boundary. A larger repeat or a further search may find a weaker cut. Too few measurements could be compared to pass or fail our energies of oxides' boundaries. The mean error of r²SCAN was 0.83 J/m² for 2 loosely measured polycrystals, MgO and Al₂O₃ (45% of their size). Two or three ordered boundaries stood for each."], "members": [{"member": "HfO2", "note": "A lower candidate was set aside, since its grains had distorted to their middles or its relaxation hadn't ended.", "r²SCAN": 0.09}, {"member": "ZrO2", "note": "Few or none of the search's random starts led straight to this form, so a lower one may well exist. A lower candidate was set aside, since its grains had distorted to their middles or its relaxation hadn't ended. With all its atoms free, the cleaved cell's thin grains or its second boundary changed, and r²SCAN's work of separation was 2.50 J/m². So the half of it around that boundary was held, which can leave the work a few per cent high.", "r²SCAN": 0.0}]}]}